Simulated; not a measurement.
{"formula": "Ag2Mg2F7", "space_group": "Fd-3m", "property": "phonon spectrum", "method": {"name": "harmonic phonons by finite displacements in r²SCAN", "program": "Our DFT code for the forces and phonopy 4.13 for the interpolation, with our own scripts for the force constants and sums", "known_error": "In our tests of r²SCAN, 11 of 136 crystals with a measured structure had an imaginary mode, and in 7 crystals whose lowest mode was at 20i to 73i cm⁻¹, VASP's lay within 9 cm⁻¹ of it."}, "notes": ["The force constants are from frozen waves at 3 distinct wavevectors, on a superlattice that is at least 14 Å across. The softest waves were calculated again with more k-points.", "The electrons are smeared by 0.15 eV, which weakens any anomaly that comes from the Fermi surface.", "The zone's boundary is listed only where a wave doubles the cell.", "The k-points can move a metal's low modes far: in our tests a denser mesh raised one by half in one metal, and made a large imaginary one real in another.", "The spectrum is that of this magnetic state, and weak moments that the real metal lacks could hide an instability.", "The dispersion's lines are in the reciprocal axes of the conventional cell, and run from Γ up to the wave that doubles the primitive cell. A point with * is interpolated, which is least sure for the lowest branches, and can make a real mode imaginary.", "A negative frequency is an imaginary one.", "The remaining notes are on the crystal's structure and ground state.", "Without a U, r²SCAN can turn an insulating oxide or halide with moments into a metal.", "r²SCAN can give a metal moments that are too large, or that the real one lacks, and can choose the wrong order."], "caution": "Some of these results are doubtful; see the notes after them.", "structure": {"origin_choice": 2, "cell": {"a": 10.264}, "sites": [["Ag", "16c", 0, 0, 0], ["Mg", "16d", 0.5, 0.5, 0.5], ["F", "8a", 0.125, 0.125, 0.125], ["F", "48f", 0.4243, 0.125, 0.125]], "relaxed_in": "r²SCAN", "starting_structure": "a calculated one from the Alexandria database"}, "values": {"has_imaginary_modes": true, "most_imaginary_frequency_cm-1": -41, "most_imaginary_at": "X", "highest_frequency_cm-1": 537, "optical_frequencies_at_gamma_cm-1": [67, 67, 67, 67, 67, 75, 75, 75, 99, 99, 99, 99, 99, 99, 119, 119, 119, 146, 146, 158, 158, 159, 159, 159, 183, 183, 183, 196, 212, 212, 212, 232, 232, 232, 266, 266, 266, 285, 285, 285, 285, 285, 285, 293, 328, 377, 377, 377, 418, 428, 428, 428, 432, 432, 478, 478, 478, 487, 487, 487, 521, 521, 521], "frequencies_at_zone_boundary_cm-1": {"X": [-41, -41, 58, 58, 59, 59, 75, 75, 77, 77, 99, 99, 118, 118, 122, 122, 128, 128, 129, 129, 138, 138, 144, 144, 170, 170, 189, 189, 193, 193, 214, 214, 237, 237, 246, 246, 258, 258, 263, 263, 285, 285, 291, 291, 302, 302, 319, 319, 327, 327, 358, 358, 418, 418, 420, 420, 442, 442, 473, 473, 508, 508, 518, 518, 535, 535], "L": [50, 50, 58, 60, 60, 68, 74, 74, 76, 76, 79, 79, 101, 102, 109, 109, 121, 121, 137, 137, 143, 143, 145, 155, 168, 168, 168, 196, 196, 211, 215, 218, 218, 218, 250, 251, 251, 253, 261, 261, 266, 285, 285, 291, 292, 309, 309, 321, 345, 348, 348, 378, 419, 425, 425, 438, 438, 451, 451, 489, 500, 500, 520, 520, 520, 537]}, "dispersion_cm-1": {"(ζ, 0, 0)": {"ζ = 0": [0, 0, 0, 67, 67, 67, 67, 67, 75, 75, 75, 99, 99, 99, 99, 99, 99, 119, 119, 119, 146, 146, 158, 158, 159, 159, 159, 183, 183, 183, 196, 212, 212, 212, 232, 232, 232, 266, 266, 266, 285, 285, 285, 285, 285, 285, 293, 328, 377, 377, 377, 418, 428, 428, 428, 432, 432, 478, 478, 478, 487, 487, 487, 521, 521, 521], "ζ = 1/2*": [34, 34, 49, 64, 64, 68, 70, 70, 73, 77, 77, 81, 98, 109, 109, 113, 120, 120, 125, 126, 134, 149, 149, 149, 155, 172, 179, 188, 202, 206, 206, 217, 217, 219, 223, 223, 249, 273, 273, 277, 280, 280, 281, 284, 288, 288, 293, 324, 367, 374, 374, 377, 412, 412, 424, 424, 440, 461, 461, 495, 504, 504, 507, 510, 526, 526], "ζ = 1": [-41, -41, 58, 58, 59, 59, 75, 75, 77, 77, 99, 99, 118, 118, 122, 122, 128, 128, 129, 129, 138, 138, 144, 144, 170, 170, 189, 189, 193, 193, 214, 214, 237, 237, 246, 246, 258, 258, 263, 263, 285, 285, 291, 291, 302, 302, 319, 319, 327, 327, 358, 358, 418, 418, 420, 420, 442, 442, 473, 473, 508, 508, 518, 518, 535, 535]}, "(ζ, ζ, 0)": {"ζ = 0": [0, 0, 0, 67, 67, 67, 67, 67, 75, 75, 75, 99, 99, 99, 99, 99, 99, 119, 119, 119, 146, 146, 158, 158, 159, 159, 159, 183, 183, 183, 196, 212, 212, 212, 232, 232, 232, 266, 266, 266, 285, 285, 285, 285, 285, 285, 293, 328, 377, 377, 377, 418, 428, 428, 428, 432, 432, 478, 478, 478, 487, 487, 487, 521, 521, 521], "ζ = 1/2*": [43, 47, 54, 59, 63, 72, 72, 78, 80, 80, 83, 91, 93, 104, 111, 115, 117, 119, 132, 133, 140, 146, 148, 150, 166, 167, 169, 185, 205, 207, 218, 219, 226, 227, 229, 238, 252, 262, 265, 266, 276, 281, 285, 286, 288, 294, 316, 325, 334, 366, 370, 374, 397, 415, 423, 428, 451, 460, 469, 476, 485, 511, 515, 528, 528, 529], "ζ = 1": [-41, -41, 58, 58, 59, 59, 75, 75, 77, 77, 99, 99, 118, 118, 122, 122, 128, 128, 129, 129, 138, 138, 144, 144, 170, 170, 189, 189, 193, 193, 214, 214, 237, 237, 246, 246, 258, 258, 263, 263, 285, 285, 291, 291, 302, 302, 319, 319, 327, 327, 358, 358, 418, 418, 420, 420, 442, 442, 473, 473, 508, 508, 518, 518, 535, 535]}, "(ζ, ζ, ζ)": {"ζ = 0": [0, 0, 0, 67, 67, 67, 67, 67, 75, 75, 75, 99, 99, 99, 99, 99, 99, 119, 119, 119, 146, 146, 158, 158, 159, 159, 159, 183, 183, 183, 196, 212, 212, 212, 232, 232, 232, 266, 266, 266, 285, 285, 285, 285, 285, 285, 293, 328, 377, 377, 377, 418, 428, 428, 428, 432, 432, 478, 478, 478, 487, 487, 487, 521, 521, 521], "ζ = 1/4*": [34, 34, 61, 61, 66, 67, 67, 68, 76, 76, 80, 94, 98, 98, 99, 99, 118, 118, 119, 141, 141, 143, 148, 148, 162, 165, 165, 199, 199, 199, 200, 214, 219, 219, 228, 228, 242, 259, 277, 277, 277, 282, 282, 286, 286, 288, 292, 325, 371, 371, 377, 382, 422, 423, 423, 429, 429, 469, 469, 481, 495, 495, 519, 520, 520, 520], "ζ = 1/2": [50, 50, 58, 60, 60, 68, 74, 74, 76, 76, 79, 79, 101, 102, 109, 109, 121, 121, 137, 137, 143, 143, 145, 155, 168, 168, 168, 196, 196, 211, 215, 218, 218, 218, 250, 251, 251, 253, 261, 261, 266, 285, 285, 291, 292, 309, 309, 321, 345, 348, 348, 378, 419, 425, 425, 438, 438, 451, 451, 489, 500, 500, 520, 520, 520, 537]}}, "density_of_states": {"bin_width_cm-1": 40, "percent_of_modes": [1, 14, 10, 12, 6, 10, 9, 9, 4, 4, 6, 5, 5, 4], "percent_imaginary": 0.3}, "mean_frequency_cm-1": null, "zero_point_energy_meV_per_atom": null, "vibrational_entropy_J_per_K_mol_atoms": null, "isochoric_heat_capacity_J_per_K_mol_atoms": null}, "ground_state": {"method": "r²SCAN", "program": "our DFT code", "energy_above_hull_meV_per_atom": 15, "magnetic_order": "ferromagnetic"}, "notes_on_the_results": {"notes": ["There are imaginary modes at 1 of the 3 wavevectors that were calculated. The lowest calculated mode is 41i cm⁻¹ at X. It has 88% of its kinetic energy on F. F moves furthest. So in r²SCAN the crystal would distort at 0 K, but that functional can invent such a mode in a magnetic metal. In our test it gave a stable ferromagnet (hcp Co) a mode of about 250i cm⁻¹ in two codes, where PBEsol has a real one at 266 cm⁻¹.", "The sums over the modes don't count as values, since they need every mode to be real. With every imaginary mode, which is 0.3% of all, taken as a real one of the same size, the sums over the zone give a mean frequency of 246 cm⁻¹, a zero-point energy of 45.7 meV per atom, and at 298 K an entropy of 27.9 and a heat capacity of 21.6 J/(K·mol of atoms).", "It's calculated as a metal, without LO–TO splitting, so if the real crystal has a gap, the top of each band of modes may be too low.", "The forces are those of its calculated ferromagnetic order at 0 K.", "The remaining notes are on the crystal's structure and ground state.", "The Ag ions lie on a symmetry axis and, by a rough count from the net moment, may have their d level partly filled, and no run started from a Jahn–Teller distortion that alternates from ion to ion. So r²SCAN could have missed a gap that needs such a distortion, or an order of the orbitals or charges.", "The ground state's Fermi level lies about 0.1 eV below a gap of about 3.1 eV, with 2 holes between them for every 22 atoms."]}, "run_times": {"this_property": ["Our DFT code, r²SCAN single point, 26 runs (spin-polarised): from 10 s (22 atoms, 6×6×6 k-mesh) to 5.1 min (44 atoms, 256 k-points) on 16 vCPUs (AMD EPYC), summing to 57 min.", "phonopy, phonon spectrum and thermal properties from given force constants (22 atoms): 2 s on 4 vCPUs (Intel Xeon).", "phonopy, phonon density of states from given force constants (22 atoms): 2 s on 4 vCPUs (Intel Xeon).", "phonopy, phonon dispersion from given force constants (22 atoms): 2 s on 4 vCPUs (Intel Xeon).", "Together these used 15 vCPU-hours."]}}